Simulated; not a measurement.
{"material": "amorphous Hf₄₈Y₃₃Si₁₉ oxide", "nominal_atomic_percent": {"Hf": 16.93, "O": 64.73, "Si": 6.7, "Y": 11.64}, "how_its_cells_were_made": "The learned potential PET-MAD-S 1.6 cooled 6 melts of about 100 atoms (starting temperature 4300 to 4500 K) at 95 to 99 K/ps, with its pressure corrected to DFT's, to 45% of their starting temperature, and then to 300 K in a few ps. VASP, in r²SCAN+rVV10 without spin, then relaxed each glass's atoms and volume at 0 K. Springs kept the hot anions from pairing. So fast a quench leaves more disorder than a real glass has, and the composition may really crystallise or unmix.", "cell": "Number 2 of 6. One cell's values scatter about the glass's.", "atoms_in_the_cell": {"Hf": 17, "O": 66, "Si": 7, "Y": 12}, "structure": {"method": "A learned potential's quench, last relaxed in r²SCAN+rVV10 by our DFT code.", "cubic_cell_side_angstrom": 10.892, "positions_angstrom": {"Hf": [[5.05, 4.18, 6.89], [10.57, 3.85, 5.25], [2.3, 7.82, 10.68], [3.57, 10.1, 5.24], [6.33, 9.7, 3.42], [0.98, 9.71, 2.06], [1.06, 9.46, 7.62], [7.74, 6.22, 5.02], [9.76, 6.52, 7.56], [10.7, 4.66, 10.14], [2.43, 1.45, 7.4], [9.47, 8.47, 10.54], [7.32, 9.46, 6.49], [5.44, 1.53, 1.85], [4.71, 2.62, 9.81], [2.91, 4.13, 3.64], [5.3, 1.98, 4.73]], "O": [[0.57, 5.5, 6.64], [6.03, 5.8, 6.13], [3.8, 4.32, 10.47], [9.57, 3.25, 3.62], [0.77, 0.57, 8.23], [7.04, 9.91, 8.42], [2.48, 8.52, 5.93], [10.81, 8.08, 6.55], [10.75, 0.34, 3.51], [8.96, 4.97, 6.16], [1.39, 0.26, 5.79], [5.19, 9.35, 6.5], [9.87, 4.63, 1.19], [2.64, 8.62, 1.72], [1.9, 8.09, 8.77], [9.39, 4.62, 8.66], [3.28, 6.16, 4.36], [1.37, 2.39, 4.03], [7.18, 5.26, 3.49], [10.08, 6.79, 9.56], [6.86, 2.2, 3.32], [9.03, 10.31, 5.97], [0.42, 8.13, 0.67], [4.64, 8.64, 4.15], [3.03, 10.36, 7.55], [8.9, 1.54, 1.53], [6.13, 2.86, 0.55], [3.23, 5.37, 7.13], [10.77, 2.74, 10.52], [3.97, 2.79, 7.9], [9.62, 2.37, 6.14], [7.41, 7.85, 10.49], [1.3, 0.45, 0.66], [6.69, 10.78, 1.6], [0.94, 4.98, 3.83], [5.76, 0.81, 9.53], [2.29, 10.67, 3.5], [7.37, 8.31, 4.7], [3.66, 5.19, 2.04], [6.72, 0.13, 5.14], [0.56, 8.29, 3.42], [2.81, 1.52, 9.49], [8.87, 7.44, 1.6], [8.17, 7.53, 7.02], [4.88, 0.22, 3.49], [6.46, 2.86, 6.2], [1.5, 3.24, 6.62], [1.42, 4.58, 8.95], [4.12, 3.66, 5.21], [8.33, 1.41, 8.8], [3.12, 9.86, 10.33], [8.39, 10.23, 3.08], [3.86, 1.11, 5.83], [4.94, 7.41, 8.37], [8.18, 10.59, 10.61], [1.58, 5.8, 0.41], [6.04, 4.06, 8.76], [10.34, 9.47, 9.08], [6.3, 8.03, 2.09], [4.09, 7.08, 0.16], [6.84, 5.7, 0.84], [4.27, 2.67, 3.03], [3.92, 1.23, 0.64], [9.89, 10.05, 1.12], [9.67, 6.67, 4.31], [1.99, 3.49, 1.55]], "Si": [[8.42, 10.87, 1.47], [2.77, 4.68, 0.78], [1.25, 0.78, 4.28], [7.29, 0.31, 9.36], [1.8, 4.65, 7.42], [2.73, 0.48, 10.74], [7.33, 7.22, 1.11]], "Y": [[9.63, 8.9, 4.48], [4.38, 7.24, 6.21], [0.02, 2.58, 1.91], [1.28, 6.94, 5.06], [10.31, 0.74, 9.86], [10.67, 6.37, 2.26], [8.64, 1.24, 4.47], [7.73, 3.87, 1.97], [4.71, 9.52, 8.7], [4.2, 7.26, 2.48], [5.58, 6.03, 9.88], [8.16, 3.22, 7.57]]}}, "density": {"method": "The volume that VASP's r²SCAN+rVV10 gave after the learned potential's quench.", "known_error": "It was 4% from the measured density (root mean square) in 45 oxide glasses and dense films.", "g_per_cm3": 6.88}, "thermal_conductivity": {"method": "Calculated by the harmonic theory of Allen and Feldman, in r²SCAN+rVV10 without spin, by our plane-wave PAW DFT code. That relaxed the cell's atoms again at its volume, to 0.003 eV/Å, and found its force constants by perturbation theory, at 500 eV and Γ. They were interpolated to 4×4×4 wavevectors, with the long-ranged forces of the Born charges. A mode's diffusivity sums its couplings to the others by the heat flux, and we gave that sum's delta function a Gaussian's standard deviation of 1.1 meV, which is four spacings of the lower half of the modes. The modes have Bose–Einstein statistics, and the structure is frozen at every temperature. Anharmonicity, the long free paths of sound waves, any electrons' heat and a film's interfaces are left out.", "known_error": "It usually reads low, and it failed its check on films. For about 55 bulk oxide glasses at room temperature, it gave a median 0.8 of the measured value, and 0.65 to 1.1 for eight in ten. About a quarter of those were measured as diffusivities, which we multiplied by our own heat capacities. For 19 oxide and nitride films the median was 0.8 too, but that range was 0.5 to 1.6, and it predicted the changes between one laboratory's films no better than assuming none. In–Zn and In–Ga–Zn oxides read 0.45 to 0.75, and no oxide of Hf or Zr could be checked. Other temperatures are nearly unchecked, and the cold values can be much lower still, as Si₃N₄'s was at 100 K.", "at_300_k_w_per_m_k": 0.808, "along_x_y_and_z_at_300_k_w_per_m_k": [0.769, 0.806, 0.849], "by_temperature_w_per_m_k": {"100 K": 0.413, "150 K": 0.566, "200 K": 0.676, "250 K": 0.753, "300 K": 0.808, "400 K": 0.876, "500 K": 0.914, "600 K": 0.937}}, "dielectric_response": {"method": "Perturbation theory in r²SCAN+rVV10 by our DFT code, on a shifted 2×2×2 mesh, with the ions' part from the harmonic modes at Γ. One soft mode can dominate that part in a cell.", "known_error": "These weren't themselves checked against measurements. In 356 oxide cells both constants were a median 2% above those of a method in VASP, whose static constant erred by about 25% against measured oxides. That one was 1.6 to 1.8 times too high for five of nine films with much La or Zr, and only 0.4 to 0.6 of the four highest measured constants, those of Nb₂O₅, SrTa₂O₆, LaLuO₃ and a bismuth borate.", "electronic_dielectric_constant": 3.84, "static_dielectric_constant": 15.7, "mean_born_charges_e": {"Hf": 4.83, "O": -2.3, "Si": 3.45, "Y": 3.82}}, "run_times": ["r²SCAN+rVV10 relaxation, perturbation theory with a field and Allen–Feldman sums in our DFT code (102 atoms): 811 s on 16 vCPUs (AMD EPYC)."]}